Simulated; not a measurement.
{"formula": "Pd3CuZn2", "space_group": "Cmmm", "property": "Bader charges", "method": {"name": "r²SCAN, with Bader's analysis of the density", "program": "our DFT code", "known_error": "In our tests on over 100 crystals, our DFT code's and VASP's mean charges of an element differed by 0.01 e in the median, and by about 0.3 e at most, in perchlorates, where our DFT code's match a calculation with all the electrons."}, "notes": ["A Bader charge is not an oxidation state: in a salt it's usually smaller, and in an alloy it also counts how the atoms share the space.", "Our own script averages the atoms' charges, and gives any maximum of the density on a bond between two like atoms of a non-metal or metalloid to those atoms.", "Electrons between the atoms, as in an electride, count as an atom's unless the density has a maximum there."], "structure": {"cell": {"a": 4.28, "b": 12.834, "c": 5.957}, "sites": [["Pd", "4k", 0, 0, 0.2491], ["Pd", "8n", 0, 0.334, 0.25], ["Cu", "4i", 0, 0.1687, 0], ["Zn", "2b", 0.5, 0, 0], ["Zn", "2c", 0.5, 0, 0.5], ["Zn", "4j", 0, 0.167, 0.5]], "relaxed_in": "r²SCAN", "starting_structure": "a calculated one from the Alexandria database"}, "values": {"mean_charges_e": {"Pd": -0.4, "Cu": 0.2, "Zn": 0.5}, "mean_basin_volumes_Å3": {"Pd": 16.3, "Cu": 11.2, "Zn": 10.9}}, "ground_state": {"method": "r²SCAN", "program": "our DFT code", "energy_above_hull_meV_per_atom": 7, "magnetic_order": "none"}, "run_times": {"this_property": ["Our DFT code, r²SCAN single point with Bader charges (12 atoms, 540 k-points): 92 s on 4 vCPUs (Intel Xeon)."]}}